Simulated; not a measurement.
{"formula": "BaMg2Ge2", "space_group": "I4/mmm", "property": "vacancy", "of": {"defect": "Ge vacancy", "charge": 0}, "method": {"name": "r²SCAN supercell, relaxed in a fixed cell", "program": "dft", "known_error": "In 25 pure metals the vacancy's energy was 0.3 eV from the measured one on average and up to 1.1 eV off; no alloy or metallic compound was checked, and of magnetic compounds only two oxides, whose O vacancies were 0.3 and 0.9 eV too high."}, "notes": ["It is in a supercell of 50 atoms that repeats every 10.4 Å.", "Its cell was run without spin, so no moment was looked for.", "In the compound the chemical potential of Ge is at most its element's, and wherever it is lower, the vacancy costs less by as much."], "values": {"formation_energy_with_its_atom_put_in_its_element_eV": 1.59, "the_same_with_no_atom_moved_eV": 1.77, "element_as": "Ge (space group Fd-3m)", "change_of_net_moment_muB": null}, "structure": {"cell": {"a": 4.666, "c": 11.353}, "sites": [["Ba", "2a", 0, 0, 0], ["Mg", "4d", 0, 0.5, 0.25], ["Ge", "4e", 0, 0, 0.3839]], "relaxed_in": "r²SCAN", "starting_structure": "a measured one from the Crystallography Open Database"}, "ground_state": {"method": "r²SCAN", "program": "dft", "energy_above_hull_meV_per_atom": 0, "magnetic_order": "none"}, "notes_on_the_results": {"notes": ["Relaxing moves the nearest atoms: 1 Ge by 0.06 Å outwards; 4 Mg by 0.04 Å outwards on average.", "A learned potential (PET-OMat) gave DFT its first guess, and found no other low minimum by pushing the atoms around this vacancy."]}, "run_times": {"this_property": ["The learned potential PET-OMat, relaxations of a supercell with a vacancy (49 atoms, 1 defect position): 25 s on 16 vCPUs (AMD EPYC).", "r²SCAN relaxation in a fixed cell, 2 runs (18 k-points, 4 steps): 42 s (49 atoms) and 49 s (50 atoms) on 16 vCPUs (AMD EPYC).", "r²SCAN single point, 3 runs: from 33 s (5 atoms, 1,500 k-points) to 3.6 min (49 atoms, 150 k-points) on 16 vCPUs (AMD EPYC), summing to 4.8 min.", "r²SCAN single point (5 atoms, 180 k-points): 10 s on 4 vCPUs (AMD EPYC).", "Together these used 1.8 vCPU-hours.", "Its runs, timed or not, include those on the perfect crystal, but not any shared ones behind its element's energy."]}}